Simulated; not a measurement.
{"formula": "Sc3Hf4TaN8", "space_group": "R-3m", "property": "relaxed structure and formation energy", "method": {"name": "r²SCAN", "program": "dft", "known_error": "On compounds other than oxides and halides in our tests, it missed measured formation enthalpies by 0.06 eV per atom and volumes by 1.6% on average. Its competing phases and elements may have used any of our builds. Put on one zero, their energies agreed within 0.13 meV per atom in nine of ten, but about one magnetic run in fifty ended in another state."}, "notes": ["A learned potential took the relaxation's first steps, and DFT finished it. No distortion of lower symmetry was looked for, except any that an order of spins or orbitals brings, so the crystal may be unstable against one.", "The values with spin–orbit coupling rest on a further run, with no atom moved. All the others leave it out.", "The hull is built from a list of measured and predicted phases of these elements, in the same method. Most of those were relaxed by a learned potential and then loosely by DFT, which in a few left the potential's cell as it was.", "In our tests the cohesive energies of 22 transition metals missed by 0.4 eV per atom on average, and a compound carries its elements' errors in proportion.", "The states at the Fermi level are averaged over about 0.1 eV.", "A label such as Hf1 counts that element's sites, in the structure's order.", "Our list of phases has no other structure of this formula, so none was compared."], "values": {"formation_energy_eV_per_atom": -1.954, "energy_above_hull_meV_per_atom": 48, "cohesive_energy_eV_per_atom": 7.19, "band_gap_eV": 0.0, "states_at_fermi_level_per_eV_per_atom": 0.26, "unenhanced_sommerfeld_coefficient_mJ_per_K2_per_mol_of_atoms": 0.6, "density_g_per_cm3": 10.47, "volume_Å3_per_atom": 11.32, "magnetic_order": "none", "formation_energy_with_spin_orbit_eV_per_atom": -1.95, "band_gap_with_spin_orbit_eV": 0.0, "states_at_fermi_level_with_spin_orbit_per_eV_per_atom": 0.27, "dimensions_of_bonding": 3, "is_polar": false, "nearest_neighbours_Å": {"Hf–N": 2.23, "Sc–N": 2.25, "Ta–N": 2.25}, "neighbours": {"Sc": "6 N (4 at 2.25 and 2 at 2.26 Å), 6 Hf at 3.17 Å, 4 Sc at 3.18 Å and 2 Ta at 3.18 Å [ScN₆ octahedron]", "Hf1": "6 N at 2.24 Å, 6 Sc at 3.17 Å and 6 Hf at 3.18 Å [HfN₆ octahedron]", "Hf2": "6 N (2 at 2.23 and 4 at 2.24 Å), 4 Sc at 3.17 Å, 2 Ta at 3.17 Å and 6 Hf at 3.18 Å [HfN₆ octahedron]", "Ta": "6 N at 2.25 Å, 6 Hf at 3.17 Å and 6 Sc at 3.18 Å [TaN₆ octahedron]", "N1": "3 Hf at 2.23 Å and 3 Sc at 2.26 Å", "N2": "3 Hf at 2.24 Å, 1 Ta at 2.25 Å and 2 Sc at 2.25 Å"}, "lowest_mixture_of_other_formulas": [{"formula": "ScHfN2", "space_group": "R-3m", "share_of_atoms": 0.5, "formation_energy_eV_per_atom": -2.111, "structure_is_from": "Alexandria"}, {"formula": "HfN", "space_group": "P6_3/mmc", "share_of_atoms": 0.25, "formation_energy_eV_per_atom": -1.918, "structure_is_from": "OQMD"}, {"formula": "ScTaN2", "space_group": "P6_3/mmc", "share_of_atoms": 0.25, "formation_energy_eV_per_atom": -1.867, "structure_is_from": "the Materials Project"}], "energy_above_that_mixture_meV_per_atom": 48}, "structure": {"cell": {"a": 6.358, "c": 15.522}, "sites": [["Sc", "9d", 0.5, 0, 0.5], ["Hf", "3a", 0, 0, 0], ["Hf", "9e", 0.5, 0, 0], ["Ta", "3b", 0, 0, 0.5], ["N", "6c", 0, 0, 0.2515], ["N", "18h", 0.1664, 0.8336, 0.5837]], "relaxed_in": "r²SCAN", "before_relaxation": {"source": "a calculated one from the Alexandria database", "space_group": "R-3m", "cell": {"a": 6.38, "c": 15.588}, "sites": [["Sc", "9d", 0.5, 0, 0.5], ["Hf", "3a", 0, 0, 0], ["Hf", "9e", 0.5, 0, 0], ["Ta", "3b", 0, 0, 0.5], ["N", "6c", 0, 0, 0.2518], ["N", "18h", 0.1658, 0.8342, 0.5837]]}}, "notes_on_the_results": {"notes": ["Through its 6 N, Sc shares edges with 4 Sc, 6 Hf and 2 Ta, and corners with 6 Hf. Through its 6 N, Hf1 shares edges with 6 Sc and 6 Hf, and corners with 6 Ta. Through its 6 N, Hf2 shares edges with 4 Sc, 6 Hf and 2 Ta, and corners with 6 Sc. Through its 6 N, Ta shares edges with 6 Sc and 6 Hf, and corners with 6 Hf.", "The formation energy is relative to hcp Sc (ferromagnetic in r²SCAN, unlike the real metal; the moments lower that metal by about 40 meV per Sc atom), hcp Hf, bcc Ta and N₂ molecules.", "The HfN in the mixture lies 39 meV per atom below a measured form, which is in space group Fm-3m (COD 1539063).", "No lower state came from starting with parallel spins. The first, coarse run had moments, which died in the relaxation."]}, "run_times": {"relaxation_and_ground_state": ["The learned potential PET-MAD, first guess at the structure, which DFT may not use (16 atoms): 17 s on 4 vCPUs (Intel Xeon).", "r²SCAN single point, 4 runs (16 atoms): from 22 s (6×6×6 k-mesh, light settings) to 38 s (6×6×6 k-mesh, spin-polarised, light settings) on 4 vCPUs (Intel Xeon), summing to 1.9 min.", "r²SCAN single point (16 atoms, 11×11×11 k-mesh): 25 s on 16 vCPUs (Intel Xeon).", "r²SCAN relaxation, 2 runs (16 atoms, 6×6×6 k-mesh, spin-polarised, 5 steps): 22 to 29 s each on 16 vCPUs (Intel Xeon).", "r²SCAN single point with band energies (16 atoms, 6×6×6 k-mesh, bands at 162 k-points): 22 s on 16 vCPUs (Intel Xeon).", "r²SCAN single point with density of states (16 atoms, 5×5×5 k-mesh, 10×10×10 k-mesh for the density of states): 14 s on 16 vCPUs (Intel Xeon).", "r²SCAN+SOC single point with density of states (16 atoms, 5×5×5 k-mesh, 10×10×10 k-mesh for the density of states): 64 s on 16 vCPUs (Intel Xeon).", "Together these used 56 vCPU-minutes."]}}